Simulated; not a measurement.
{"material": "Ta₅As₄ on AlSb(001)", "family": "metallic compounds on III–V and II–VI semiconductors", "design": {"semiconductor": "AlSb", "face": "(001)", "contact": "Ta5As4"}, "name": "Ta₅As₄ on AlSb(001)", "semiconductor": "AlSb", "semiconductor_face": "(001)", "contact": "Ta5As4", "contact_structure": "relaxed from COD 8104117", "contact_space_group": "I4/m", "spin": "none, so any magnetic order is left out", "terminating_element": null, "segregated_element": null, "method": "Periodic cells of alternating semiconductor and contact, each with two interfaces and its own orientation of the contact, which takes the strain. The learned potential PET-MAD chose each cell's endings and arrangement. Our DFT code then relaxed all but the semiconductor's middle in r²SCAN (PAW, 480 eV). A barrier joins r²SCAN's Fermi level to the bulk's HSE06 band edges through the electrostatic potential in that middle, with spin–orbit coupling in the valence edge. It and the interface energy are means of the cell's two interfaces. The interface energy is against the bulk semiconductor and the strained contact, whose strain energy is the learned potential's, at the chemical potentials given, and against the pure element for any added atoms. A relaxation has settled once its forces are under 0.12 eV/Å and the next step promises under 0.03 eV, or once they are under 0.35 eV/Å and two steps have gained under 0.03 eV.", "check_against_measurements": {"summary": "This method failed its comparison with measurements on such contacts. Against 47 published barriers of cleanly laid contacts on III–V crystals, nearly all pure metals and two on an antimony-covered face, it was 0.30 eV off (root mean square), and 0.19 eV too low on average. The difference between two contacts on one crystal was 0.22 eV off, which is worse than the 0.17 eV of predicting none, though the difference between two semiconductors under one metal did beat that. These compounds, the ordered alloys and interface energies are unchecked. So these values are this method's, and aren't known to be a real contact's.", "properties": {}}, "notes": ["arsenic's chemical potential is against its layers as r²SCAN relaxed them, which lie much further apart than in grey arsenic", "every interface is clean and at 0 K; the search lets the outer 3 to 4 Å of each crystal mix, which for a reactive metal can take up most or all of the contact, as that may be only 11 Å thick", "the search is short and can miss the lowest arrangement, and the barriers have no image lowering or band bending", "the k-mesh is shifted to leave out the zone's centre, so states at a band's very edge aren't sampled; a negative barrier means that the Fermi level lies in the band, and its size is rough", "VASP supplied the band edges' small steps from the k-mesh to the true extrema, and the spin–orbit shift"], "caution": "Some of these results are doubtful; see the notes after them.", "electron_barrier_eV": 0.96, "hole_barrier_eV": 0.61, "hse06_band_gap_eV": 1.57, "interface_energy_J_per_m2": 1.46, "values_are": "means over the cells", "cells_without_a_result": 0, "barrier_standard_error_eV": 0.08, "barrier_standard_error_is": "from the 0.14 eV by which such a contact's cells usually scatter", "chemical_potentials_against_the_elements_eV": {"Al": -0.27, "Sb": -0.27, "Ta": -0.54, "As": -0.67}, "cells": [{"contact_face": "(100)", "contact_strains_percent": [-0.6, -5.5], "area_angstrom2": 95.5, "formula": "Al41As35Sb45Ta42", "electron_barrier_eV": 0.96, "hole_barrier_eV": 0.61, "interface_energy_J_per_m2": 1.43, "rough_electron_barriers_at_the_semiconductors_upper_and_lower_faces_from_the_field_in_its_middle_eV": [1.02, 0.91], "k_mesh": [4, 4, 1], "largest_force_eV_per_angstrom": 0.1, "relaxation_settled": true, "thickest_mixed_layer_angstrom": 0.0, "contact_atoms": 77, "contact_atoms_over_3.6_angstrom_from_the_semiconductors": 48, "structure_from_the_learned_potential": {"lattice_angstrom": [[4.37, 8.74, 0.0], [-8.74, 4.37, 0.0], [2.35, -3.373, 40.607]], "species": ["Ta", "Ta", "Ta", "Ta", "Ta", "Ta", "As", "As", "As", "As", "As", "As", "Ta", "Ta", "Ta", "Ta", "Ta", "Ta", "As", "As", "As", "Sb", "Sb", "Sb", "Sb", "Sb", "Al", "Al", "Al", "Al", "Al", "Sb", "Sb", "Sb", "Sb", "Sb", "Al", "Al", "Al", "Al", "Al", "Sb", "Sb", "Sb", "Sb", "Sb", "Al", "Al", "Al", "Al", "Al", "Sb", "Sb", "Sb", "Sb", "Sb", "Al", "Al", "Al", "Al", "Al", "Sb", "Sb", "Sb", "Sb", "Sb", "Al", "Al", "Al", "Al", "Al", "Sb", "Sb", "Sb", "Sb", "Sb", "Al", "Al", "Al", "Al", "Al", "Sb", "Sb", "Sb", "Sb", "Sb", "Al", "Al", "Al", "Al", "Al", "Sb", "Sb", "Sb", "Sb", "Sb", "Al", "Al", "Al", "Al", "Sb", "Al", "Sb", "Sb", "Sb", "Al", "Sb", "As", "As", "Ta", "Ta", "Ta", "Ta", "Ta", "Ta", "As", "As", "As", "As", "As", "As", "Ta", "Ta", "Ta", "Ta", "Ta", "Ta", "As", "As", "As", "Ta", "Ta", "Ta", "As", "As", "As", "Ta", "Ta", "Ta", "Ta", "Ta", "Ta", "As", "As", "As", "As", "As", "As", "Ta", "Ta", "Ta", "Ta", "Ta", "Ta", "As", "As", "As", "Ta", "Ta", "Ta", "As", "As", "As"], "cartesian_positions_angstrom": [[-2.981, 2.77, -17.53], [-5.907, 4.246, -17.506], [-0.072, 1.326, -17.467], [-0.074, 8.594, -16.818], [-2.988, 10.08, -16.782], [2.848, 7.144, -16.725], [-1.924, 4.942, -16.754], [-4.858, 6.372, -16.643], [1.016, 3.39, -16.395], [-0.693, 11.0, -16.02], [2.199, 9.528, -15.95], [-3.604, 12.463, -15.915], [0.363, 5.81, -15.749], [-2.588, 7.235, -15.706], [-5.425, 8.714, -15.636], [-1.214, 3.034, -15.097], [-3.927, 4.487, -14.992], [-6.795, 5.779, -14.884], [-0.407, 7.919, -14.299], [-3.263, 9.384, -14.3], [2.359, 6.258, -14.186], [-1.438, 5.442, -13.572], [-3.386, 2.237, -13.319], [-4.615, 6.854, -13.342], [-6.038, 3.662, -13.15], [-0.058, 1.67, -12.907], [-3.212, 10.506, -12.021], [2.989, 6.614, -11.787], [-6.671, 6.629, -11.426], [-2.596, 6.486, -11.406], [-1.985, 2.151, -11.114], [2.188, 4.558, -10.159], [-2.203, 8.796, -10.182], [-6.504, 4.341, -10.088], [2.19, 8.539, -10.027], [-2.227, 4.409, -9.795], [-4.381, 8.754, -8.566], [-0.03, 8.708, -8.56], [-4.348, 13.079, -8.515], [0.088, 4.448, -8.472], [-4.463, 4.357, -8.381], [-4.38, 2.124, -6.959], [-4.379, 6.601, -6.956], [-4.352, 10.907, -6.961], [0.018, 2.195, -6.999], [-0.009, 6.596, -6.935], [2.185, 6.555, -5.408], [-2.185, 2.185, -5.408], [-2.185, 6.555, -5.408], [-2.185, 10.925, -5.408], [-6.555, 6.555, -5.408], [2.185, 8.74, -3.863], [-2.185, 4.37, -3.863], [-2.185, 8.74, -3.863], [-6.555, 4.37, -3.863], [2.185, 4.37, -3.863], [-4.37, 8.74, -2.318], [0.0, 0.0, -2.318], [0.0, 4.37, -2.318], [0.0, 8.74, -2.318], [-4.37, 4.37, -2.318], [-4.37, 10.925, -0.772], [0.0, 2.185, -0.772], [0.0, 6.555, -0.772], [-4.37, 2.185, -0.772], [-4.37, 6.555, -0.772], [-2.185, 6.555, 0.772], [-2.185, 10.925, 0.772], [-6.555, 6.555, 0.772], [2.185, 6.555, 0.772], [-2.185, 2.185, 0.772], [-2.185, 8.74, 2.318], [-6.555, 4.37, 2.318], [2.185, 4.37, 2.318], [2.185, 8.74, 2.318], [-2.185, 4.37, 2.318], [0.0, 4.37, 3.863], [0.0, 8.74, 3.863], [-4.37, 4.37, 3.863], [-4.37, 8.74, 3.863], [-4.37, 13.11, 3.863], [0.0, 6.555, 5.408], [-4.37, 2.185, 5.408], [-4.37, 6.555, 5.408], [-4.37, 10.925, 5.408], [0.0, 2.185, 5.408], [-6.599, 6.508, 6.926], [2.179, 6.515, 6.959], [-2.191, 2.277, 6.889], [-2.13, 6.568, 6.944], [-2.186, 10.957, 7.039], [2.26, 8.83, 8.371], [-2.134, 4.406, 8.476], [2.003, 4.285, 8.458], [-2.172, 8.696, 8.571], [-6.526, 4.42, 8.588], [-4.531, 7.859, 9.666], [0.158, 9.232, 9.886], [-4.171, 5.242, 9.976], [-0.122, 3.655, 10.017], [-1.181, 1.158, 10.948], [-7.383, 4.0, 11.127], [-4.647, 2.822, 11.1], [1.262, 6.971, 11.337], [-4.394, 9.955, 11.446], [-1.658, 8.509, 11.793], [-5.93, 7.119, 12.074], [-2.726, 6.221, 12.174], [0.116, 4.482, 12.322], [0.771, 9.447, 12.791], [3.633, 7.953, 12.96], [-2.194, 10.928, 13.066], [2.313, 5.174, 13.668], [-0.615, 6.595, 13.699], [-3.674, 8.117, 13.748], [-2.556, 2.88, 13.908], [0.37, 1.401, 13.947], [-5.445, 4.346, 13.972], [-1.29, 8.958, 14.557], [1.604, 7.542, 14.61], [-4.235, 10.463, 14.714], [-3.152, 5.296, 14.743], [-0.257, 3.802, 14.766], [-6.075, 6.733, 14.822], [-1.718, 0.911, 15.479], [-0.241, 11.086, 15.482], [-7.52, 3.831, 15.508], [-3.915, 7.399, 16.218], [1.894, 4.488, 16.186], [-1.006, 5.928, 16.185], [0.633, 1.96, 16.775], [-2.276, 3.422, 16.751], [-5.173, 4.871, 16.771], [3.745, 8.185, 17.328], [0.837, 9.632, 17.328], [-2.06, 11.085, 17.33], [-5.772, 7.357, 18.055], [0.063, 4.444, 18.049], [-2.842, 5.898, 18.042], [-7.208, 4.459, 18.737], [-1.385, 1.555, 18.739], [-4.292, 3.006, 18.744], [-4.69, 9.504, 19.009], [1.135, 6.599, 19.009], [-1.773, 8.051, 19.0], [0.886, 2.45, 19.615], [-2.024, 3.912, 19.602], [-4.932, 5.369, 19.592], [3.42, 7.506, 19.847], [0.489, 8.969, 19.849], [-2.413, 10.409, 19.847], [1.962, 4.606, 20.558], [-0.959, 6.062, 20.56], [-3.851, 7.512, 20.557], [-7.527, 3.775, 21.259], [-1.733, 0.875, 21.245], [-4.651, 2.346, 21.272], [1.38, 7.103, 21.806], [-1.535, 8.562, 21.844], [-4.428, 10.004, 21.831], [0.119, 4.583, 22.407], [-2.789, 6.038, 22.439], [-5.678, 7.477, 22.391]]}, "structure_relaxed_in_r2scan": {"lattice_angstrom": [[4.37, 8.74, 0.0], [-8.74, 4.37, 0.0], [2.304, -3.381, 40.604]], "species": ["Ta", "Ta", "Ta", "Ta", "Ta", "Ta", "As", "As", "As", "As", "As", "As", "Ta", "Ta", "Ta", "Ta", "Ta", "Ta", "As", "As", "As", "Sb", "Sb", "Sb", "Sb", "Sb", "Al", "Al", "Al", "Al", "Al", "Sb", "Sb", "Sb", "Sb", "Sb", "Al", "Al", "Al", "Al", "Al", "Sb", "Sb", "Sb", "Sb", "Sb", "Al", "Al", "Al", "Al", "Al", "Sb", "Sb", "Sb", "Sb", "Sb", "Al", "Al", "Al", "Al", "Al", "Sb", "Sb", "Sb", "Sb", "Sb", "Al", "Al", "Al", "Al", "Al", "Sb", "Sb", "Sb", "Sb", "Sb", "Al", "Al", "Al", "Al", "Al", "Sb", "Sb", "Sb", "Sb", "Sb", "Al", "Al", "Al", "Al", "Al", "Sb", "Sb", "Sb", "Sb", "Sb", "Al", "Al", "Al", "Al", "Sb", "Al", "Sb", "Sb", "Sb", "Al", "Sb", "As", "As", "Ta", "Ta", "Ta", "Ta", "Ta", "Ta", "As", "As", "As", "As", "As", "As", "Ta", "Ta", "Ta", "Ta", "Ta", "Ta", "As", "As", "As", "Ta", "Ta", "Ta", "As", "As", "As", "Ta", "Ta", "Ta", "Ta", "Ta", "Ta", "As", "As", "As", "As", "As", "As", "Ta", "Ta", "Ta", "Ta", "Ta", "Ta", "As", "As", "As", "Ta", "Ta", "Ta", "As", "As", "As"], "cartesian_positions_angstrom": [[-2.961, 2.747, -17.492], [-5.853, 4.223, -17.49], [-0.036, 1.313, -17.448], [-0.069, 8.547, -16.789], [-2.961, 10.027, -16.747], [2.864, 7.095, -16.738], [-1.886, 4.918, -16.735], [-4.831, 6.36, -16.613], [1.06, 3.391, -16.461], [-0.664, 10.98, -16.006], [2.231, 9.493, -15.969], [-3.571, 12.452, -15.912], [0.404, 5.794, -15.73], [-2.51, 7.227, -15.716], [-5.441, 8.729, -15.639], [-1.101, 2.959, -15.136], [-3.899, 4.492, -14.996], [-6.83, 5.821, -14.834], [-0.352, 7.95, -14.201], [-3.216, 9.355, -14.232], [2.427, 6.353, -14.201], [-1.437, 5.344, -13.613], [-3.351, 2.139, -13.368], [-4.577, 6.872, -13.384], [-5.948, 3.725, -13.144], [-0.177, 1.381, -12.932], [-3.148, 10.596, -11.984], [3.029, 6.678, -11.792], [-6.783, 6.572, -11.545], [-2.496, 6.51, -11.461], [-2.037, 2.179, -11.102], [2.192, 4.522, -10.238], [-2.184, 8.811, -10.172], [-6.54, 4.366, -10.043], [2.194, 8.565, -9.991], [-2.224, 4.448, -9.798], [-4.393, 8.728, -8.598], [-0.029, 8.709, -8.529], [-4.357, 13.088, -8.468], [0.108, 4.439, -8.5], [-4.463, 4.366, -8.382], [-4.381, 2.137, -6.946], [-4.379, 6.601, -6.946], [-4.361, 10.881, -6.964], [0.013, 2.21, -6.978], [-0.003, 6.576, -6.932], [2.185, 6.555, -5.408], [-2.185, 2.185, -5.408], [-2.185, 6.555, -5.408], [-2.185, 10.925, -5.408], [-6.555, 6.555, -5.408], [2.185, 8.74, -3.863], [-2.185, 4.37, -3.863], [-2.185, 8.74, -3.863], [-6.555, 4.37, -3.863], [2.185, 4.37, -3.863], [-4.37, 8.74, -2.318], [0.0, 0.0, -2.318], [0.0, 4.37, -2.318], [0.0, 8.74, -2.318], [-4.37, 4.37, -2.318], [-4.37, 10.925, -0.772], [0.0, 2.185, -0.772], [0.0, 6.555, -0.772], [-4.37, 2.185, -0.772], [-4.37, 6.555, -0.772], [-2.185, 6.555, 0.772], [-2.185, 10.925, 0.772], [-6.555, 6.555, 0.772], [2.185, 6.555, 0.772], [-2.185, 2.185, 0.772], [-2.185, 8.74, 2.318], [-6.555, 4.37, 2.318], [2.185, 4.37, 2.318], [2.185, 8.74, 2.318], [-2.185, 4.37, 2.318], [0.0, 4.37, 3.863], [0.0, 8.74, 3.863], [-4.37, 4.37, 3.863], [-4.37, 8.74, 3.863], [-4.37, 13.11, 3.863], [0.0, 6.555, 5.408], [-4.37, 2.185, 5.408], [-4.37, 6.555, 5.408], [-4.37, 10.925, 5.408], [0.0, 2.185, 5.408], [-6.6, 6.512, 6.936], [2.181, 6.496, 6.967], [-2.187, 2.252, 6.885], [-2.126, 6.573, 6.947], [-2.188, 10.974, 7.054], [2.221, 8.819, 8.379], [-2.11, 4.39, 8.444], [2.022, 4.282, 8.482], [-2.205, 8.709, 8.565], [-6.564, 4.436, 8.611], [-4.531, 7.828, 9.722], [0.093, 9.293, 9.865], [-4.153, 5.233, 9.893], [-0.114, 3.63, 10.012], [-1.174, 1.143, 10.919], [-7.32, 4.172, 11.233], [-4.635, 2.856, 11.106], [1.23, 7.042, 11.388], [-4.391, 9.941, 11.501], [-1.652, 8.417, 11.834], [-6.041, 7.048, 12.064], [-2.72, 6.139, 12.148], [0.085, 4.35, 12.356], [0.739, 9.453, 12.794], [3.642, 7.934, 12.955], [-2.196, 10.913, 13.044], [2.276, 5.146, 13.709], [-0.626, 6.534, 13.729], [-3.716, 8.034, 13.738], [-2.579, 2.86, 13.946], [0.353, 1.369, 14.012], [-5.456, 4.32, 14.015], [-1.307, 8.927, 14.552], [1.595, 7.528, 14.607], [-4.244, 10.423, 14.695], [-3.145, 5.291, 14.795], [-0.268, 3.799, 14.82], [-6.076, 6.734, 14.862], [-1.735, 0.881, 15.503], [-0.284, 11.048, 15.508], [-7.537, 3.789, 15.531], [-3.903, 7.416, 16.231], [1.901, 4.51, 16.217], [-1.001, 5.938, 16.214], [0.617, 1.922, 16.807], [-2.298, 3.39, 16.789], [-5.186, 4.837, 16.8], [3.718, 8.135, 17.362], [0.805, 9.582, 17.357], [-2.091, 11.035, 17.369], [-5.782, 7.331, 18.054], [0.047, 4.411, 18.058], [-2.862, 5.871, 18.052], [-7.226, 4.432, 18.748], [-1.405, 1.524, 18.744], [-4.306, 2.979, 18.754], [-4.702, 9.474, 19.014], [1.12, 6.572, 19.003], [-1.788, 8.022, 19.007], [0.882, 2.437, 19.629], [-2.033, 3.897, 19.631], [-4.946, 5.356, 19.624], [3.408, 7.49, 19.882], [0.484, 8.951, 19.879], [-2.418, 10.39, 19.888], [1.953, 4.593, 20.578], [-0.958, 6.049, 20.59], [-3.861, 7.502, 20.589], [-7.539, 3.769, 21.279], [-1.724, 0.878, 21.26], [-4.644, 2.339, 21.282], [1.372, 7.079, 21.812], [-1.537, 8.533, 21.849], [-4.446, 9.978, 21.83], [0.085, 4.517, 22.41], [-2.808, 5.977, 22.45], [-5.723, 7.413, 22.408]]}}, {"contact_face": "(101)", "contact_strains_percent": [-0.6, -6.2], "area_angstrom2": 95.5, "formula": "Al38As32Sb40Ta38", "electron_barrier_eV": 1.04, "hole_barrier_eV": 0.53, "interface_energy_J_per_m2": 1.43, "rough_electron_barriers_at_the_semiconductors_upper_and_lower_faces_from_the_field_in_its_middle_eV": [1.14, 0.94], "k_mesh": [4, 4, 1], "largest_force_eV_per_angstrom": 0.106, "relaxation_settled": true, "thickest_mixed_layer_angstrom": 0.0, "contact_atoms": 70, "contact_atoms_over_3.6_angstrom_from_the_semiconductors": 51, "structure_from_the_learned_potential": {"lattice_angstrom": [[4.37, 8.74, 0.0], [-8.74, 4.37, 0.0], [-2.654, 0.318, 38.043]], "species": ["Ta", "Ta", "Ta", "Ta", "As", "As", "As", "Ta", "As", "Ta", "As", "As", "As", "As", "Ta", "Ta", "Ta", "Al", "Al", "Al", "Sb", "Sb", "Sb", "Sb", "Sb", "Al", "Al", "Al", "Al", "Al", "Sb", "Sb", "Sb", "Sb", "Sb", "Al", "Al", "Al", "Al", "Al", "Sb", "Sb", "Sb", "Sb", "Sb", "Al", "Al", "Al", "Al", "Al", "Sb", "Sb", "Sb", "Sb", "Sb", "Al", "Al", "Al", "Al", "Al", "Sb", "Sb", "Sb", "Sb", "Sb", "Al", "Al", "Al", "Al", "Al", "Sb", "Sb", "Sb", "Sb", "Sb", "Al", "Al", "Al", "Al", "Al", "Sb", "Sb", "Sb", "Sb", "Sb", "Al", "Al", "Al", "Al", "Al", "Sb", "Sb", "Sb", "Sb", "Sb", "Ta", "Ta", "Ta", "As", "As", "As", "Ta", "As", "Ta", "As", "As", "As", "As", "Ta", "Ta", "Ta", "Ta", "Ta", "Ta", "Ta", "Ta", "As", "As", "As", "As", "Ta", "Ta", "As", "As", "As", "As", "Ta", "Ta", "Ta", "Ta", "Ta", "Ta", "Ta", "Ta", "As", "As", "As", "As", "Ta", "Ta", "As", "As", "As", "As", "Ta", "Ta", "Ta", "Ta"], "cartesian_positions_angstrom": [[-3.314, 11.236, -14.667], [-1.134, 4.705, -14.651], [-3.051, 2.151, -14.505], [-5.188, 8.706, -14.394], [-0.478, 7.202, -14.323], [-7.139, 4.997, -14.2], [1.15, 4.358, -13.485], [-0.432, 2.191, -13.463], [-0.97, 10.957, -13.394], [-2.624, 8.795, -13.311], [2.424, 8.843, -13.382], [-4.249, 6.663, -13.026], [-4.594, 10.552, -12.499], [-2.3, 3.777, -12.527], [0.122, 8.705, -12.381], [-6.724, 6.669, -12.254], [-1.832, 6.388, -12.219], [1.813, 6.564, -11.536], [-2.446, 10.884, -11.31], [-0.717, 2.396, -10.78], [-6.543, 4.541, -10.217], [-2.062, 8.472, -10.144], [-6.547, 8.638, -10.086], [2.093, 8.946, -10.01], [-2.054, 4.74, -9.836], [-8.689, 4.324, -8.579], [-4.364, 8.696, -8.568], [-4.405, 4.392, -8.557], [0.162, 4.321, -8.393], [0.02, 8.769, -8.408], [-4.393, 2.244, -6.956], [-4.365, 6.551, -6.97], [-4.352, 10.89, -7.014], [-0.008, 2.106, -6.948], [0.011, 6.552, -6.927], [2.185, 6.555, -5.408], [-2.185, 2.185, -5.408], [-2.185, 6.555, -5.408], [-2.185, 10.925, -5.408], [-6.555, 6.555, -5.408], [2.185, 8.74, -3.863], [-2.185, 4.37, -3.863], [-2.185, 8.74, -3.863], [-6.555, 4.37, -3.863], [2.185, 4.37, -3.863], [-4.37, 8.74, -2.318], [0.0, 0.0, -2.318], [0.0, 4.37, -2.318], [0.0, 8.74, -2.318], [-4.37, 4.37, -2.318], [-4.37, 10.925, -0.772], [0.0, 2.185, -0.772], [0.0, 6.555, -0.772], [-4.37, 2.185, -0.772], [-4.37, 6.555, -0.772], [-2.185, 6.555, 0.772], [-2.185, 10.925, 0.772], [-6.555, 6.555, 0.772], [2.185, 6.555, 0.772], [-2.185, 2.185, 0.772], [-2.185, 8.74, 2.318], [-6.555, 4.37, 2.318], [2.185, 4.37, 2.318], [2.185, 8.74, 2.318], [-2.185, 4.37, 2.318], [0.0, 4.37, 3.863], [0.0, 8.74, 3.863], [-4.37, 4.37, 3.863], [-4.37, 8.74, 3.863], [-4.37, 13.11, 3.863], [0.0, 6.555, 5.408], [-4.37, 2.185, 5.408], [-4.37, 6.555, 5.408], [-4.37, 10.925, 5.408], [0.0, 2.185, 5.408], [-6.554, 6.668, 6.924], [2.172, 6.555, 6.992], [-2.188, 2.144, 6.971], [-2.18, 6.488, 6.951], [-2.184, 10.923, 6.921], [-6.536, 4.443, 8.345], [-2.176, 8.71, 8.436], [-2.165, 4.306, 8.542], [2.159, 8.726, 8.582], [2.164, 4.398, 8.609], [-8.649, 4.406, 9.958], [-4.43, 4.479, 9.961], [-4.304, 8.691, 10.048], [-0.078, 8.679, 10.095], [-0.041, 4.321, 10.187], [-0.716, 11.012, 11.39], [-3.7, 10.976, 11.424], [-4.315, 6.544, 11.624], [-0.12, 6.538, 11.667], [-0.059, 2.031, 11.682], [-6.674, 6.599, 13.481], [-4.242, 12.867, 13.548], [-2.089, 6.258, 13.634], [-6.272, 9.068, 13.726], [-4.029, 2.382, 13.784], [2.14, 8.436, 14.4], [0.597, 6.366, 14.467], [-4.414, 6.284, 14.605], [-5.981, 4.104, 14.631], [-1.032, 4.231, 14.659], [-3.25, 10.757, 14.752], [-1.452, 7.905, 15.397], [0.634, 1.335, 15.54], [-3.391, 4.184, 15.681], [3.152, 6.357, 15.679], [1.256, 3.848, 15.879], [-0.943, 10.404, 15.893], [0.798, 8.204, 16.744], [-5.788, 6.028, 16.791], [-3.236, 12.263, 16.948], [-1.064, 5.724, 16.895], [-2.939, 1.99, 17.009], [-5.148, 8.564, 17.048], [3.132, 7.977, 17.813], [-3.42, 5.813, 17.828], [-5.026, 3.589, 17.963], [1.523, 5.779, 17.967], [-2.282, 10.113, 18.128], [-0.096, 3.583, 18.098], [-0.56, 7.357, 18.877], [-7.117, 5.182, 18.919], [-4.637, 10.223, 19.036], [-2.449, 3.675, 19.006], [0.077, 9.882, 19.171], [-6.488, 7.714, 19.2], [1.77, 7.686, 20.096], [-4.776, 5.522, 20.112], [-2.257, 11.74, 20.267], [-0.073, 5.168, 20.25], [-1.943, 1.5, 20.349], [-4.183, 8.044, 20.45], [-4.611, 11.846, 21.16], [-2.426, 5.276, 21.164], [-4.048, 3.07, 21.295], [2.501, 5.26, 21.345], [-1.295, 9.587, 21.429], [0.909, 3.05, 21.488], [0.405, 6.824, 22.252], [-6.138, 4.681, 22.257], [-3.656, 9.74, 22.424], [-1.453, 3.136, 22.35], [1.084, 9.353, 22.438], [-5.533, 7.209, 22.632]]}, "structure_relaxed_in_r2scan": {"lattice_angstrom": [[4.37, 8.74, 0.0], [-8.74, 4.37, 0.0], [-2.667, 0.31, 38.019]], "species": ["Ta", "Ta", "Ta", "Ta", "As", "As", "As", "Ta", "As", "Ta", "As", "As", "As", "As", "Ta", "Ta", "Ta", "Al", "Al", "Al", "Sb", "Sb", "Sb", "Sb", "Sb", "Al", "Al", "Al", "Al", "Al", "Sb", "Sb", "Sb", "Sb", "Sb", "Al", "Al", "Al", "Al", "Al", "Sb", "Sb", "Sb", "Sb", "Sb", "Al", "Al", "Al", "Al", "Al", "Sb", "Sb", "Sb", "Sb", "Sb", "Al", "Al", "Al", "Al", "Al", "Sb", "Sb", "Sb", "Sb", "Sb", "Al", "Al", "Al", "Al", "Al", "Sb", "Sb", "Sb", "Sb", "Sb", "Al", "Al", "Al", "Al", "Al", "Sb", "Sb", "Sb", "Sb", "Sb", "Al", "Al", "Al", "Al", "Al", "Sb", "Sb", "Sb", "Sb", "Sb", "Ta", "Ta", "Ta", "As", "As", "As", "Ta", "As", "Ta", "As", "As", "As", "As", "Ta", "Ta", "Ta", "Ta", "Ta", "Ta", "Ta", "Ta", "As", "As", "As", "As", "Ta", "Ta", "As", "As", "As", "As", "Ta", "Ta", "Ta", "Ta", "Ta", "Ta", "Ta", "Ta", "As", "As", "As", "As", "Ta", "Ta", "As", "As", "As", "As", "Ta", "Ta", "Ta", "Ta"], "cartesian_positions_angstrom": [[-3.329, 11.24, -14.653], [-1.14, 4.726, -14.707], [-3.037, 2.098, -14.511], [-5.212, 8.66, -14.421], [-0.464, 7.204, -14.298], [-7.128, 5.006, -14.19], [1.129, 4.433, -13.421], [-0.412, 2.225, -13.472], [-0.948, 10.914, -13.387], [-2.61, 8.77, -13.276], [2.508, 8.832, -13.349], [-4.23, 6.638, -13.03], [-4.578, 10.534, -12.493], [-2.341, 3.793, -12.602], [0.205, 8.712, -12.376], [-6.691, 6.682, -12.304], [-1.843, 6.362, -12.204], [1.715, 6.412, -11.658], [-2.438, 10.919, -11.346], [-0.926, 2.354, -10.865], [-6.553, 4.585, -10.237], [-2.07, 8.466, -10.182], [-6.585, 8.597, -10.082], [2.043, 8.867, -10.001], [-2.058, 4.66, -9.802], [-8.705, 4.313, -8.597], [-4.372, 8.695, -8.59], [-4.422, 4.398, -8.554], [0.145, 4.366, -8.354], [-0.02, 8.769, -8.4], [-4.399, 2.248, -6.952], [-4.371, 6.559, -6.969], [-4.352, 10.885, -7.016], [-0.011, 2.107, -6.959], [0.015, 6.577, -6.891], [2.185, 6.555, -5.408], [-2.185, 2.185, -5.408], [-2.185, 6.555, -5.408], [-2.185, 10.925, -5.408], [-6.555, 6.555, -5.408], [2.185, 8.74, -3.863], [-2.185, 4.37, -3.863], [-2.185, 8.74, -3.863], [-6.555, 4.37, -3.863], [2.185, 4.37, -3.863], [-4.37, 8.74, -2.318], [0.0, 0.0, -2.318], [0.0, 4.37, -2.318], [0.0, 8.74, -2.318], [-4.37, 4.37, -2.318], [-4.37, 10.925, -0.772], [0.0, 2.185, -0.772], [0.0, 6.555, -0.772], [-4.37, 2.185, -0.772], [-4.37, 6.555, -0.772], [-2.185, 6.555, 0.772], [-2.185, 10.925, 0.772], [-6.555, 6.555, 0.772], [2.185, 6.555, 0.772], [-2.185, 2.185, 0.772], [-2.185, 8.74, 2.318], [-6.555, 4.37, 2.318], [2.185, 4.37, 2.318], [2.185, 8.74, 2.318], [-2.185, 4.37, 2.318], [0.0, 4.37, 3.863], [0.0, 8.74, 3.863], [-4.37, 4.37, 3.863], [-4.37, 8.74, 3.863], [-4.37, 13.11, 3.863], [0.0, 6.555, 5.408], [-4.37, 2.185, 5.408], [-4.37, 6.555, 5.408], [-4.37, 10.925, 5.408], [0.0, 2.185, 5.408], [-6.545, 6.692, 6.917], [2.166, 6.564, 7.0], [-2.192, 2.166, 6.972], [-2.177, 6.488, 6.965], [-2.176, 10.925, 6.918], [-6.491, 4.463, 8.292], [-2.169, 8.718, 8.439], [-2.152, 4.309, 8.569], [2.132, 8.749, 8.567], [2.172, 4.407, 8.621], [-8.62, 4.425, 9.843], [-4.432, 4.507, 9.968], [-4.285, 8.712, 10.062], [-0.094, 8.697, 10.128], [-0.012, 4.271, 10.23], [-0.806, 11.07, 11.412], [-3.753, 11.051, 11.38], [-4.31, 6.566, 11.622], [-0.099, 6.526, 11.691], [-0.044, 1.943, 11.683], [-6.643, 6.601, 13.493], [-4.281, 12.806, 13.66], [-2.083, 6.253, 13.641], [-6.262, 9.061, 13.687], [-4.028, 2.325, 13.792], [2.106, 8.436, 14.424], [0.607, 6.336, 14.495], [-4.415, 6.24, 14.591], [-5.953, 4.047, 14.622], [-1.036, 4.2, 14.635], [-3.25, 10.706, 14.76], [-1.436, 7.876, 15.385], [0.656, 1.33, 15.539], [-3.376, 4.2, 15.735], [3.141, 6.362, 15.694], [1.276, 3.854, 15.89], [-0.944, 10.382, 15.936], [0.79, 8.165, 16.774], [-5.794, 6.019, 16.796], [-3.25, 12.24, 16.944], [-1.066, 5.663, 16.916], [-2.922, 1.97, 16.993], [-5.106, 8.544, 17.058], [3.132, 8.004, 17.819], [-3.418, 5.833, 17.847], [-5.028, 3.58, 17.982], [1.529, 5.761, 17.984], [-2.291, 10.073, 18.108], [-0.091, 3.522, 18.077], [-0.594, 7.335, 18.882], [-7.145, 5.178, 18.923], [-4.638, 10.234, 19.048], [-2.438, 3.674, 19.009], [0.068, 9.862, 19.166], [-6.498, 7.699, 19.211], [1.757, 7.673, 20.089], [-4.774, 5.515, 20.086], [-2.282, 11.706, 20.248], [-0.087, 5.142, 20.233], [-1.925, 1.482, 20.34], [-4.16, 8.031, 20.425], [-4.634, 11.86, 21.17], [-2.427, 5.307, 21.152], [-4.06, 3.062, 21.264], [2.485, 5.243, 21.332], [-1.314, 9.544, 21.403], [0.897, 2.992, 21.471], [0.368, 6.812, 22.237], [-6.174, 4.653, 22.228], [-3.674, 9.737, 22.391], [-1.453, 3.178, 22.36], [1.065, 9.354, 22.394], [-5.523, 7.199, 22.607]]}}, {"contact_face": "(101)", "contact_strains_percent": [-0.6, -6.2], "area_angstrom2": 95.5, "formula": "Al44As32Sb40Ta38", "electron_barrier_eV": 0.87, "hole_barrier_eV": 0.7, "interface_energy_J_per_m2": 1.5, "rough_electron_barriers_at_the_semiconductors_upper_and_lower_faces_from_the_field_in_its_middle_eV": [0.94, 0.79], "k_mesh": [4, 4, 1], "largest_force_eV_per_angstrom": 0.066, "relaxation_settled": true, "thickest_mixed_layer_angstrom": 0.0, "contact_atoms": 70, "contact_atoms_over_3.6_angstrom_from_the_semiconductors": 46, "structure_from_the_learned_potential": {"lattice_angstrom": [[-8.74, -4.37, 0.0], [4.37, -8.74, 0.0], [5.012, 0.344, 39.054]], "species": ["Ta", "Ta", "Ta", "As", "Ta", "As", "As", "As", "Ta", "Ta", "As", "As", "As", "As", "Ta", "Ta", "Ta", "Ta", "Al", "Al", "Al", "Al", "Sb", "Sb", "Sb", "Sb", "Sb", "Al", "Al", "Al", "Al", "Al", "Sb", "Sb", "Sb", "Sb", "Sb", "Al", "Al", "Al", "Al", "Al", "Sb", "Sb", "Sb", "Sb", "Sb", "Al", "Al", "Al", "Al", "Al", "Sb", "Sb", "Sb", "Sb", "Sb", "Al", "Al", "Al", "Al", "Al", "Sb", "Sb", "Sb", "Sb", "Sb", "Al", "Al", "Al", "Al", "Al", "Sb", "Sb", "Sb", "Sb", "Sb", "Al", "Al", "Al", "Al", "Al", "Sb", "Sb", "Sb", "Sb", "Sb", "Al", "Al", "Al", "Al", "Al", "Sb", "Sb", "Sb", "Sb", "Sb", "Al", "Al", "Al", "Al", "Al", "Ta", "Ta", "As", "As", "As", "As", "Ta", "Ta", "As", "As", "As", "As", "Ta", "Ta", "Ta", "Ta", "Ta", "Ta", "Ta", "Ta", "As", "As", "As", "As", "Ta", "Ta", "As", "As", "As", "As", "Ta", "Ta", "Ta", "Ta", "Ta", "Ta", "Ta", "Ta", "As", "As", "As", "As", "Ta", "Ta", "As", "As", "As", "As", "Ta", "Ta", "Ta", "Ta"], "cartesian_positions_angstrom": [[-3.185, -6.674, -14.974], [3.255, -8.838, -14.924], [-6.784, -3.645, -14.723], [-5.219, -8.251, -14.753], [-0.166, -5.697, -14.743], [-3.111, -1.756, -14.533], [1.675, -7.151, -13.756], [-4.908, -5.111, -13.697], [-4.481, -10.8, -13.68], [-2.326, -4.325, -13.616], [-1.771, -10.088, -13.552], [0.193, -3.435, -13.414], [-1.589, -6.809, -12.904], [-8.378, -4.577, -12.802], [2.222, -4.781, -12.794], [-3.578, -8.425, -12.638], [-4.345, -2.883, -12.53], [-1.605, -1.897, -12.436], [-5.591, -6.735, -11.63], [-2.814, -11.051, -11.445], [3.17, -6.741, -11.154], [-2.966, -6.422, -10.878], [-2.297, -3.915, -10.295], [-6.347, -4.529, -10.134], [2.245, -8.978, -10.116], [2.125, -4.431, -9.978], [-2.274, -8.849, -9.859], [-8.668, -4.412, -8.582], [0.086, -8.731, -8.547], [-0.122, -4.327, -8.55], [-4.311, -4.249, -8.477], [-4.444, -8.767, -8.35], [-0.022, -6.533, -7.017], [0.012, -2.185, -6.969], [-4.375, -11.012, -6.938], [-4.356, -6.489, -6.959], [0.002, -10.851, -6.928], [-2.185, -2.185, -5.408], [2.185, -6.555, -5.408], [-6.555, -6.555, -5.408], [-2.185, -10.925, -5.408], [-2.185, -6.555, -5.408], [2.185, -8.74, -3.863], [-6.555, -8.74, -3.863], [-6.555, -4.37, -3.863], [-2.185, -8.74, -3.863], [-2.185, -4.37, -3.863], [0.0, -4.37, -2.318], [0.0, 0.0, -2.318], [-4.37, -8.74, -2.318], [-4.37, -4.37, -2.318], [0.0, -8.74, -2.318], [0.0, -2.185, -0.772], [-4.37, -10.925, -0.772], [-4.37, -6.555, -0.772], [0.0, -10.925, -0.772], [0.0, -6.555, -0.772], [2.185, -6.555, 0.772], [-6.555, -6.555, 0.772], [-2.185, -10.925, 0.772], [-2.185, -6.555, 0.772], [-2.185, -2.185, 0.772], [-6.555, -8.74, 2.318], [-6.555, -4.37, 2.318], [-2.185, -8.74, 2.318], [-2.185, -4.37, 2.318], [2.185, -8.74, 2.318], [0.0, 0.0, 3.863], [-4.37, -8.74, 3.863], [-4.37, -4.37, 3.863], [0.0, -8.74, 3.863], [0.0, -4.37, 3.863], [-4.37, -10.925, 5.408], [-4.37, -6.555, 5.408], [0.0, -10.925, 5.408], [0.0, -6.555, 5.408], [0.0, -2.185, 5.408], [-6.56, -6.572, 6.918], [-2.186, -10.948, 6.949], [-2.175, -6.494, 6.962], [-2.188, -2.21, 6.953], [2.18, -6.579, 6.96], [-6.602, -4.42, 8.462], [-2.185, -8.717, 8.457], [-6.515, -8.736, 8.477], [2.173, -8.777, 8.521], [-2.132, -4.335, 8.589], [-4.422, -4.434, 10.007], [-0.041, -8.754, 10.018], [-4.337, -8.714, 10.02], [-0.02, -0.101, 10.067], [0.124, -4.222, 10.121], [-0.23, -10.973, 11.471], [-4.39, -10.965, 11.511], [0.125, -6.502, 11.566], [-4.487, -6.602, 11.61], [0.139, -2.098, 11.842], [-2.224, -5.482, 12.493], [-2.296, -2.895, 12.608], [-2.306, -11.474, 13.116], [2.324, -6.316, 13.225], [-7.364, -5.095, 13.927], [-3.503, -7.067, 14.281], [-0.403, -6.338, 14.407], [-5.32, -8.851, 14.452], [-3.034, -2.057, 14.708], [1.598, -7.816, 15.085], [-5.112, -5.337, 15.103], [-2.484, -4.684, 15.218], [-4.54, -11.407, 15.242], [0.088, -4.029, 15.418], [-2.041, -10.515, 15.414], [-8.293, -5.099, 16.239], [-1.788, -7.278, 16.261], [1.952, -5.475, 16.384], [-4.553, -3.191, 16.467], [-3.789, -8.924, 16.565], [-1.485, -2.376, 16.7], [-3.864, -6.115, 17.406], [2.798, -8.298, 17.457], [-2.984, -11.778, 17.578], [-0.82, -5.238, 17.626], [-5.87, -7.78, 17.721], [0.779, -9.928, 17.815], [-5.551, -4.542, 18.558], [1.016, -6.749, 18.532], [-5.109, -10.3, 18.662], [-2.929, -3.738, 18.698], [-2.494, -9.486, 18.806], [-0.292, -2.983, 18.903], [-2.266, -6.254, 19.572], [-4.373, -12.807, 19.599], [-0.664, -10.987, 19.747], [1.527, -4.475, 19.746], [-4.264, -7.906, 19.868], [-2.005, -1.358, 19.928], [-4.31, -5.142, 20.829], [2.292, -7.319, 20.81], [-3.46, -10.755, 20.952], [-1.31, -4.263, 21.002], [-6.323, -6.796, 21.134], [0.299, -8.974, 21.123], [-6.038, -3.535, 21.877], [0.534, -5.743, 21.874], [-5.581, -9.298, 22.023], [-3.405, -2.755, 22.049], [-2.984, -8.449, 22.148], [-0.776, -1.989, 22.194], [-2.741, -5.278, 22.982], [-4.822, -11.802, 22.946], [-1.163, -9.983, 23.063], [1.021, -3.496, 23.147], [-4.756, -6.919, 23.29], [1.919, -9.121, 23.272]]}, "structure_relaxed_in_r2scan": {"lattice_angstrom": [[-8.74, -4.37, 0.0], [4.37, -8.74, 0.0], [4.969, 0.353, 39.021]], "species": ["Ta", "Ta", "Ta", "As", "Ta", "As", "As", "As", "Ta", "Ta", "As", "As", "As", "As", "Ta", "Ta", "Ta", "Ta", "Al", "Al", "Al", "Al", "Sb", "Sb", "Sb", "Sb", "Sb", "Al", "Al", "Al", "Al", "Al", "Sb", "Sb", "Sb", "Sb", "Sb", "Al", "Al", "Al", "Al", "Al", "Sb", "Sb", "Sb", "Sb", "Sb", "Al", "Al", "Al", "Al", "Al", "Sb", "Sb", "Sb", "Sb", "Sb", "Al", "Al", "Al", "Al", "Al", "Sb", "Sb", "Sb", "Sb", "Sb", "Al", "Al", "Al", "Al", "Al", "Sb", "Sb", "Sb", "Sb", "Sb", "Al", "Al", "Al", "Al", "Al", "Sb", "Sb", "Sb", "Sb", "Sb", "Al", "Al", "Al", "Al", "Al", "Sb", "Sb", "Sb", "Sb", "Sb", "Al", "Al", "Al", "Al", "Al", "Ta", "Ta", "As", "As", "As", "As", "Ta", "Ta", "As", "As", "As", "As", "Ta", "Ta", "Ta", "Ta", "Ta", "Ta", "Ta", "Ta", "As", "As", "As", "As", "Ta", "Ta", "As", "As", "As", "As", "Ta", "Ta", "Ta", "Ta", "Ta", "Ta", "Ta", "Ta", "As", "As", "As", "As", "Ta", "Ta", "As", "As", "As", "As", "Ta", "Ta", "Ta", "Ta"], "cartesian_positions_angstrom": [[-3.171, -6.686, -14.966], [3.306, -8.839, -14.922], [-6.734, -3.666, -14.721], [-5.187, -8.26, -14.76], [-0.137, -5.704, -14.754], [-3.052, -1.758, -14.524], [1.689, -7.162, -13.738], [-4.901, -5.138, -13.629], [-4.445, -10.803, -13.684], [-2.301, -4.325, -13.554], [-1.749, -10.074, -13.566], [0.225, -3.41, -13.437], [-1.563, -6.804, -12.902], [-8.345, -4.545, -12.779], [2.242, -4.761, -12.826], [-3.548, -8.43, -12.614], [-4.305, -2.842, -12.563], [-1.543, -1.854, -12.428], [-5.585, -6.749, -11.613], [-2.79, -11.043, -11.462], [3.161, -6.728, -11.214], [-2.983, -6.412, -10.892], [-2.296, -3.923, -10.31], [-6.377, -4.545, -10.124], [2.231, -8.943, -10.139], [2.134, -4.452, -9.972], [-2.274, -8.864, -9.853], [-8.683, -4.432, -8.572], [0.077, -8.718, -8.538], [-0.123, -4.333, -8.578], [-4.319, -4.256, -8.494], [-4.449, -8.778, -8.354], [-0.028, -6.523, -7.006], [0.002, -2.201, -6.964], [-4.377, -11.016, -6.93], [-4.359, -6.497, -6.954], [0.005, -10.858, -6.93], [-2.185, -2.185, -5.408], [2.185, -6.555, -5.408], [-6.555, -6.555, -5.408], [-2.185, -10.925, -5.408], [-2.185, -6.555, -5.408], [2.185, -8.74, -3.863], [-6.555, -8.74, -3.863], [-6.555, -4.37, -3.863], [-2.185, -8.74, -3.863], [-2.185, -4.37, -3.863], [0.0, -4.37, -2.318], [0.0, 0.0, -2.318], [-4.37, -8.74, -2.318], [-4.37, -4.37, -2.318], [0.0, -8.74, -2.318], [0.0, -2.185, -0.772], [-4.37, -10.925, -0.772], [-4.37, -6.555, -0.772], [0.0, -10.925, -0.772], [0.0, -6.555, -0.772], [2.185, -6.555, 0.772], [-6.555, -6.555, 0.772], [-2.185, -10.925, 0.772], [-2.185, -6.555, 0.772], [-2.185, -2.185, 0.772], [-6.555, -8.74, 2.318], [-6.555, -4.37, 2.318], [-2.185, -8.74, 2.318], [-2.185, -4.37, 2.318], [2.185, -8.74, 2.318], [0.0, 0.0, 3.863], [-4.37, -8.74, 3.863], [-4.37, -4.37, 3.863], [0.0, -8.74, 3.863], [0.0, -4.37, 3.863], [-4.37, -10.925, 5.408], [-4.37, -6.555, 5.408], [0.0, -10.925, 5.408], [0.0, -6.555, 5.408], [0.0, -2.185, 5.408], [-6.558, -6.564, 6.914], [-2.181, -10.937, 6.958], [-2.17, -6.505, 6.968], [-2.187, -2.204, 6.954], [2.181, -6.575, 6.964], [-6.577, -4.417, 8.457], [-2.151, -8.713, 8.475], [-6.519, -8.728, 8.46], [2.174, -8.774, 8.515], [-2.118, -4.332, 8.571], [-4.397, -4.443, 10.007], [-0.01, -8.764, 10.07], [-4.331, -8.719, 9.994], [-0.005, -0.095, 10.044], [0.14, -4.21, 10.122], [-0.197, -11.002, 11.509], [-4.349, -10.956, 11.459], [0.21, -6.474, 11.576], [-4.495, -6.612, 11.592], [0.134, -2.098, 11.838], [-2.182, -5.588, 12.483], [-2.266, -2.982, 12.63], [-2.306, -11.462, 13.126], [2.411, -6.426, 13.239], [-7.381, -5.082, 13.968], [-3.553, -7.056, 14.286], [-0.388, -6.357, 14.462], [-5.304, -8.913, 14.428], [-3.036, -2.102, 14.71], [1.608, -7.829, 15.127], [-5.116, -5.321, 15.106], [-2.496, -4.697, 15.23], [-4.568, -11.383, 15.35], [0.073, -4.009, 15.391], [-2.066, -10.514, 15.436], [-8.313, -5.089, 16.276], [-1.806, -7.308, 16.249], [1.896, -5.485, 16.41], [-4.602, -3.192, 16.487], [-3.831, -8.902, 16.585], [-1.487, -2.371, 16.709], [-3.872, -6.122, 17.422], [2.766, -8.304, 17.506], [-3.007, -11.757, 17.639], [-0.841, -5.214, 17.623], [-5.92, -7.765, 17.726], [0.74, -9.924, 17.812], [-5.583, -4.552, 18.571], [0.967, -6.77, 18.531], [-5.13, -10.292, 18.682], [-2.953, -3.744, 18.702], [-2.488, -9.444, 18.794], [-0.296, -2.949, 18.895], [-2.258, -6.28, 19.565], [-4.372, -12.834, 19.617], [-0.697, -10.984, 19.759], [1.486, -4.475, 19.74], [-4.284, -7.889, 19.869], [-2.026, -1.361, 19.924], [-4.324, -5.138, 20.821], [2.273, -7.311, 20.799], [-3.47, -10.749, 20.943], [-1.318, -4.265, 20.982], [-6.365, -6.783, 21.123], [0.266, -8.95, 21.098], [-6.073, -3.553, 21.881], [0.495, -5.758, 21.865], [-5.598, -9.297, 22.004], [-3.42, -2.755, 22.031], [-2.982, -8.43, 22.118], [-0.763, -1.981, 22.184], [-2.73, -5.307, 22.96], [-4.82, -11.813, 22.929], [-1.18, -9.981, 23.027], [1.015, -3.504, 23.159], [-4.769, -6.915, 23.247], [1.903, -9.113, 23.234]]}}], "notes_on_the_results": {"notes": ["in cell 1 the two interfaces together are rich in the semiconductor's anions, as the search could choose among a face's endings and add atoms; a real contact with fewer to draw on could have another barrier", "the chemical potentials given are in the middle of the range that the two crystals allow; the search could add or remove atoms at those, as if from a reservoir, and the interface energy includes what that gained; had the two crystals been their only source, with pure elements left over, the same cells would give about 1.6 J/m², or less if those elements reacted in turn"]}, "run_times": ["structure search with the learned potential PET-MAD, 3 runs (148 to 163 atoms): 481 to 620 s each on 16 vCPUs (AMD EPYC, Intel Xeon).", "r²SCAN relaxation in our DFT code, 3 runs (148 to 163 atoms): 289 to 503 s each on 16 vCPUs (AMD EPYC, Intel Xeon).", "r²SCAN single point in our DFT code (163 atoms): 504 s on 60 vCPUs (AMD EPYC).", "r²SCAN single point in our DFT code, 2 runs (148 to 154 atoms): 135 to 155 s each on 60 vCPUs (AMD EPYC)."]}